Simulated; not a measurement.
{"formula": "PdO2", "space_group": "Pnnm", "property": "Seebeck coefficient against doping and temperature", "of": {"carriers": "holes"}, "method": {"name": "Boltzmann equation at a constant relaxation time, on r²SCAN's bands with spin–orbit coupling", "program": "The DFT code and BoltzTraP2 26.3.1", "known_error": "In our tests on 18 doped crystals with gaps under 1 eV in r²SCAN, it missed 76 measured coefficients by 24 μV/K in the median, and nine in ten by under 100."}, "notes": ["BoltzTraP2 interpolated the bands from 498 k-points that symmetry leaves distinct, and misses further points near the edges by about 2 meV.", "The undoped values hang on the gap, and the coefficient above all on the assumption that electrons and holes have the same relaxation time. At 300 K they hold only for a perfect crystal, since a real one's defects can outnumber so few carriers.", "Each mass is that of one parabolic band with as many holes and the same conductivity or Seebeck coefficient. Those are of the holes alone, and count the undoped crystal's own among them.", "The values without an axis are for grains of all orientations side by side.", "While one sign of carrier conducts, the coefficient depends on how the relaxation time changes with energy, and not on its length. The second set of values has scattering in proportion to the density of states, which in doped crystals missed measurements by more, nearly always falling short, and sometimes had the wrong sign.", "Doping only moves the Fermi level in the static crystal's bands, which is crude at 10²¹ per cm³. Phonon drag and polarons are left out, and whether the crystal can be so doped or so heated isn't calculated."], "caution": "Some of these results are doubtful; see the notes after them.", "values": {"net_doping_per_cm3": [1e+18, 1e+19, 1e+20, 1e+21], "seebeck_coefficient_microvolt_per_K": {"300 K": [650, 456, 273, 155], "600 K": [-16, 187, 421, 259], "900 K": [-79, -61, 113, 296]}, "seebeck_coefficient_with_scattering_by_density_of_states_microvolt_per_K": {"300 K": [550, 354, 167, 18], "600 K": [-26, 133, 279, 119], "900 K": [-151, -139, -6, 179]}, "seebeck_coefficient_by_axis_microvolt_per_K": {"a": {"300 K": [648, 455, 272, 166], "600 K": [-85, 130, 437, 280], "900 K": [-127, -109, 72, 310]}, "b": {"300 K": [648, 453, 268, 144], "600 K": [65, 251, 412, 246], "900 K": [-15, 3, 166, 289]}, "c": {"300 K": [661, 469, 290, 175], "600 K": [-110, 102, 431, 272], "900 K": [-144, -127, 49, 299]}}, "conductivity_over_relaxation_time_1e18_per_ohm_m_s": {"300 K": [0.017, 0.17, 1.6, 13], "600 K": [0.28, 0.29, 1.2, 11], "900 K": [2.4, 2.4, 2.4, 9.8]}, "conductivity_over_relaxation_time_by_axis_1e18_per_ohm_m_s": {"a": {"300 K": [0.0098, 0.098, 0.93, 7.2], "600 K": [0.2, 0.2, 0.75, 7.0], "900 K": [1.9, 1.9, 1.8, 6.9]}, "b": {"300 K": [0.032, 0.32, 3.0, 23], "600 K": [0.42, 0.47, 2.1, 18], "900 K": [3.4, 3.3, 3.6, 16]}, "c": {"300 K": [0.0093, 0.092, 0.89, 7.9], "600 K": [0.21, 0.21, 0.77, 7.2], "900 K": [2.0, 1.9, 1.9, 6.7]}}, "undoped_seebeck_coefficient_microvolt_per_K": {"300 K": 107, "600 K": -40, "900 K": -81}, "undoped_seebeck_coefficient_with_scattering_by_density_of_states_microvolt_per_K": {"300 K": 368, "600 K": -46, "900 K": -153}, "undoped_seebeck_coefficient_by_axis_microvolt_per_K": {"a": {"300 K": -34, "600 K": -109, "900 K": -129}, "b": {"300 K": 267, "600 K": 41, "900 K": -17}, "c": {"300 K": -128, "600 K": -134, "900 K": -146}}, "undoped_conductivity_over_relaxation_time_1e18_per_ohm_m_s": {"300 K": 0.0012, "600 K": 0.28, "900 K": 2.4}, "undoped_conductivity_over_relaxation_time_by_axis_1e18_per_ohm_m_s": {"a": {"300 K": 0.00081, "600 K": 0.2, "900 K": 1.9}, "b": {"300 K": 0.002, "600 K": 0.42, "900 K": 3.4}, "c": {"300 K": 0.00086, "600 K": 0.22, "900 K": 2.0}}, "undoped_carriers_of_each_sign_per_cm3": {"300 K": 4e+16, "600 K": 1.1e+19, "900 K": 9.5e+19}, "fermi_level_below_the_valence_band_top_eV": {"300 K": [-0.12, -0.06, 0.0, 0.08], "600 K": [-0.21, -0.19, -0.1, 0.03], "900 K": [-0.23, -0.23, -0.19, -0.04]}, "conductivity_mass_in_electron_masses": {"300 K": [1.7, 1.7, 1.7, 2.2], "600 K": [2.4, 2.4, 2.4, 2.6], "900 K": [2.9, 2.9, 2.9, 3.0]}, "seebeck_mass_in_electron_masses": {"300 K": [3.4, 3.5, 3.8, 6.4], "600 K": [6.9, 6.9, 7.0, 7.9], "900 K": [7.8, 7.8, 7.8, 7.9]}, "highest_power_factor_over_relaxation_time_1e10_W_per_m_K2_s": {"300 K": 31, "600 K": 73, "900 K": 86}, "doping_at_that_power_factor_per_cm3": {"300 K": 1e+21, "600 K": 1e+21, "900 K": 1e+21}, "seebeck_coefficient_at_that_power_factor_microvolt_per_K": {"300 K": 155, "600 K": 259, "900 K": 296}, "gap_of_these_bands_eV": 0.43}, "structure": {"cell": {"a": 4.499, "b": 4.507, "c": 3.092}, "sites": [["Pd", "2a", 0, 0, 0], ["O", "4g", 0.3599, 0.2576, 0]], "relaxed_in": "r²SCAN", "starting_structure": "a calculated one from the Open Quantum Materials Database"}, "ground_state": {"method": "r²SCAN", "program": "dft", "energy_above_hull_meV_per_atom": 0, "magnetic_order": "none"}, "notes_on_the_results": {"notes": ["The undoped crystal's own electrons and holes change the coefficient by 10 μV/K or more up to 10²⁰ per cm³ at 600 K and up to 10²¹ at 900 K, and the second set's often at heavier doping and lower temperature too. Those values, of which some even have their sign reversed, hang on the gap, and on giving electrons and holes the same relaxation time. r²SCAN usually makes a gap too narrow. HSE06 gives these bands a gap of 1.41 eV.", "The bands have a gap of 0.43 eV, against a gap of 0.43 eV without spin–orbit coupling.", "Within 0.3 eV of their top, the valence bands have maxima at a point near k = (0, 0, 0.43) (2 valleys), at a point near k = (0.42, 0.44, 0.07) (one valley, 0.10 eV lower) and at a point near k = (0.33, 0.5, 0) (one valley, 0.11 eV lower). Here k is in the reciprocal axes of the conventional cell. Valleys with a barrier of under 15 meV between them count as one.", "The highest power factor is sought among the dopings of 10¹⁷ to 10²¹ per cm³ that give the coefficient the carriers' own sign, and leave the Fermi level within 0.5 eV of the gap. At 300, 600 and 900 K it is still rising at one of those limits.", "The remaining notes are on the crystal's structure and ground state.", "In r²SCAN, a gap as narrow as this crystal's is often half the real one, or less."]}, "run_times": {"this_property": ["r²SCAN+SOC single point with band energies, 3 runs (6 atoms, 280 k-points): from 6 s (bands at 112 k-points) to 10 s (bands at 292 k-points) on 16 vCPUs (AMD EPYC), summing to 23 s.", "BoltzTraP2, band interpolation and Boltzmann transport (6 atoms, 8 bands, 498 irreducible k-points): 12 s on 4 vCPUs (Intel Xeon).", "BoltzTraP2, band interpolation and search for valleys (6 atoms, 8 bands, 498 irreducible k-points): 6 s on 4 vCPUs (Intel Xeon).", "Together these used 7.3 vCPU-minutes."]}}